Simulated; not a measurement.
{"formula": "KLaI4", "space_group": "P2/m", "property": "Bader charges", "method": {"name": "r²SCAN+rVV10, with Bader's analysis of the density", "program": "our DFT code", "known_error": "In our tests on over 100 crystals, our DFT code's and VASP's mean charges of an element differed by 0.01 e in the median, and by about 0.3 e at most, in perchlorates, where our DFT code's match a calculation with all the electrons."}, "notes": ["A Bader charge is not an oxidation state: in a salt it's usually smaller, and in an alloy it also counts how the atoms share the space.", "Our own script averages the atoms' charges, and gives any maximum of the density on a bond between two like atoms of a non-metal or metalloid to those atoms.", "The values leave out spin–orbit coupling.", "The remaining notes are on the crystal's structure and ground state.", "The gap of a halide in r²SCAN+rVV10 is typically 25 to 35% too narrow, by our tests.", "With spin–orbit coupling a gap in r²SCAN+rVV10 is usually too narrow, so it needn't be nearer the real one than the gap without."], "structure": {"cell": {"a": 7.386, "b": 4.763, "c": 8.603, "beta": 110.81}, "sites": [["K", "1a", 0, 0, 0], ["La", "1f", 0, 0.5, 0.5], ["I", "2m", 0.2608, 0, 0.7235], ["I", "2n", 0.2533, 0.5, 0.2782]], "relaxed_in": "r²SCAN+rVV10", "starting_structure": "a calculated one from the Alexandria database"}, "values": {"mean_charges_e": {"K": 0.82, "La": 1.9, "I": -0.68}, "mean_basin_volumes_Å3": {"K": 22.6, "La": 23.4, "I": 56.0}}, "ground_state": {"method": "r²SCAN+rVV10", "program": "our DFT code", "energy_above_hull_meV_per_atom": 85, "magnetic_order": "none"}, "notes_on_the_results": {"notes": ["The basins leave out 5% of the cell, where the density is under 0.001 electrons per bohr³."]}, "run_times": {"this_property": ["Our DFT code, r²SCAN+rVV10 single point with Bader charges (6 atoms, 140 k-points): 30 s on 4 vCPUs (Intel Xeon)."]}}